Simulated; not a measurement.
{"formula": "Sc6PtP2Se3", "space_group": "C2/m", "property": "plasma frequency and Fermi velocity", "method": {"name": "r²SCAN", "program": "The DFT code and BoltzTraP2 26.3.1", "known_error": "In our tests on 28 metals, its plasma frequencies missed the measured ones by 13% in the median and were mostly too high, most of all in the magnets Fe and FeSn, at 1.7 and 2.6 times the measured."}, "notes": ["BoltzTraP2 interpolated the bands from 1897 irreducible k-points. The sums over the Fermi surface are at 300 K, without spin–orbit coupling. The plasma frequency is Drude's, unscreened. All electrons are taken to have one mean free path λ, which isn't calculated. Correlations that make electrons heavier are left out."], "values": {"plasma_frequency_eV": 2.7, "rms_fermi_velocity_1e5_m_per_s": 3.34, "resistivity_times_mean_free_path_1e-16_ohm_m2": 24.3, "lowest_plasma_frequency_eV": 2.13, "highest_plasma_frequency_eV": 3.01, "resistivity_times_mean_free_path_along_best_axis_1e-16_ohm_m2": 21.2, "resistivity_times_mean_free_path_along_worst_axis_1e-16_ohm_m2": 32.4}, "structure": {"cell": {"a": 16.805, "b": 3.792, "c": 7.728, "beta": 103.66}, "sites": [["Sc", "4i", 0.1655, 0, 0.0978], ["Sc", "4i", 0.1726, 0, 0.5716], ["Sc", "4i", 0.4947, 0, 0.7577], ["Pt", "2a", 0, 0, 0], ["P", "4i", 0.3327, 0, 0.6646], ["Se", "2c", 0, 0, 0.5], ["Se", "4i", 0.3324, 0, 0.168]], "relaxed_in": "r²SCAN", "starting_structure": "a calculated one from the Alexandria database"}, "ground_state": {"method": "r²SCAN", "program": "dft", "energy_above_hull_meV_per_atom": 66, "magnetic_order": "none"}, "notes_on_the_results": {"notes": ["The plasma frequency is 3.01 eV along b, 2.88 at 5° from c and 2.13 at 5° from the normal to the bc plane, with a root mean square of 2.70. On their own k-mesh, these sums have 0.50 states per eV and atom at the Fermi level.", "The resistivity times λ is 21.2 × 10⁻¹⁶ Ω m² along b, 21.9 at 3° from c and 32.4 at 3° from the normal to the bc plane, with a harmonic mean of 24.3."]}, "run_times": {"this_property": ["r²SCAN single point with band energies, 8 runs (12 atoms, 192 k-points): from 13 s (bands at 86 k-points) to 38 s (bands at 949 k-points) on 16 vCPUs (AMD EPYC), summing to 3.3 min.", "BoltzTraP2, band interpolation and Boltzmann transport, 4 runs (12 atoms, 4 bands): from 3 s (86 irreducible k-points) to 19 s (1,897 irreducible k-points) on 4 vCPUs (AMD EPYC), summing to 29 s.", "Together these used 55 vCPU-minutes."]}}